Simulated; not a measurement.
{"formula": "Na2Al2Si3O10·2H2O", "space_group": "Fdd2", "property": "refractive index and optical absorption", "method": {"name": "r²SCAN by independent particles, moved to HSE06's gap, without excitons, local fields, phonons or spin–orbit coupling", "program": "dft", "known_error": "In our tests on 54 crystals with direct gaps over 1.2 eV, it missed the refractive index measured below the gap by 3% on average, while Abbe numbers were about a quarter too high, and absorption near the edge was often only half the measured."}, "notes": ["The onsets share the error of HSE06's gap. In our tests on 19 crystals other than halides to which it gave over 6 eV, HSE06 missed the measured gap, mostly an edge of absorption, by 0.65 eV on average, and was usually too narrow.", "The remaining notes are on the crystal's structure and ground state.", "The gap in r²SCAN is typically 20 to 30% too narrow, by our tests."], "caution": "The crystal's structure or ground state is in some doubt; see the notes after the results.", "values": {"refractive_index_at_long_wavelengths": 1.47, "electronic_permittivity": 2.17, "refractive_index_at_589_nm": 1.48, "birefringence_at_long_wavelengths": 0.007, "birefringence_at_589_nm": 0.007, "abbe_number": 79, "onset_of_direct_absorption_at_1_per_μm_eV": 7.55, "onset_above_band_gap_eV": 1.14, "onset_of_direct_absorption_at_10_per_μm_eV": 8.29, "direct_absorption_at_589_nm_per_μm": 0, "efficiency_of_an_ideal_solar_cell_0.5_μm_thick_by_direct_absorption_percent": 0.0}, "measured": ["Measured: refractive index 1.48 (natrolite, at 589 nm).", "Measured: refractive index 1.48 (natrolite, at 589 nm, single value).", "Measured: size of the birefringence 0.012 (natrolite, single crystal, at 589 nm).", "Measured: size of the birefringence 0.012 (natrolite, at 589 nm, gamma minus alpha)."], "structure": {"cell": {"a": 18.266, "b": 18.591, "c": 6.585}, "sites": [["Na", "16b", 0.0297, 0.2193, 0], ["Al", "16b", 0.0366, 0.4054, 0.2523], ["H", "16b", 0.051, 0.3562, 0.8309], ["H", "16b", 0.1026, 0.3118, 0.6875], ["Si", "8a", 0, 0, 0.3672], ["Si", "16b", 0.0975, 0.0382, 0.9944], ["O", "16b", 0.0225, 0.4308, 0.0002], ["O", "16b", 0.0449, 0.0978, 0.8914], ["O", "16b", 0.0559, 0.3108, 0.7567], ["O", "16b", 0.0702, 0.0226, 0.2277], ["O", "16b", 0.0687, 0.3167, 0.2577], ["O", "16b", 0.0984, 0.4641, 0.3672]], "relaxed_in": "r²SCAN", "starting_structure": "a measured one from the Crystallography Open Database"}, "ground_state": {"method": "r²SCAN", "program": "dft", "energy_above_hull_meV_per_atom": 0, "magnetic_order": "none"}, "notes_on_the_results": {"notes": ["Every transition is moved up by 1.15 eV, which makes the least direct gap 6.41 eV, as in HSE06. That is also its band gap.", "The transition across r²SCAN's least direct gap, at Γ, is forbidden or nearly so: its Kane energy 2|p|²/m is under 0.01 eV. The first transition at that point whose mean Kane energy is 1 eV or more lies 1.16 eV higher.", "Direct absorption that is under 1 per μm, but can still matter in a thick piece, begins at the least direct gap of 6.41 eV.", "The polarisations' onsets lie close together: their spread, from where one reaches 1 per μm to where all do, is 0.06 eV.", "Up to 13 eV, the mean ε₂, smoothed, has a peak of 2.5 at 12.1 eV.", "The remaining notes are on the crystal's structure and ground state.", "Learned potentials relaxed some other structures of this formula and put them higher, and DFT didn't calculate them, so one may still be lower."]}, "run_times": {"this_property": ["HSE06 single point with band energies (46 atoms, 12 k-points, bands at 3 k-points): 64 s on 16 vCPUs (AMD EPYC).", "r²SCAN single point with independent-particle optics, 2 runs (46 atoms, 45 k-points): 27 s (1 k-point for the optics, 81 empty bands) and 4.4 min (126 empty bands) on 16 vCPUs (AMD EPYC).", "Together these used 95 vCPU-minutes."]}}